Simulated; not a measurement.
{"property": "XPS core-level shifts at a defect", "host": "monoclinic HfO₂", "formula": "HfO2", "space_group": "P2_1/c", "defect": "Zr on a site of Hf next to an interstitial Li", "symbol": "Zr_Hf–Li_i(+1)", "charge": 1, "series": ["Core-level shifts of Zr in monoclinic HfO₂", "Core-level shifts of Li in monoclinic HfO₂", "Core-level shifts of the host's atoms around a guest on a site of Hf next to an interstitial Li in monoclinic HfO₂"], "method": "Every value is calculated by DFT, and not measured, in the plane-wave PAW program VASP 6.6.1. The cell has 144 sites, on a lattice from r²SCAN in our DFT code, with one mean-value k-point, a cutoff of 410 eV and the PAW files Hf_sv_GW, Li_GW, O and Zr_sv. The start is the lowest state of this charge in an earlier search of many sites, shapes and spins, in r²SCAN and HSE06. Its relaxation is in the meta-GGA r²SCAN, as a closed shell. That state's bonds, charges and core levels are used to choose at most three atoms, within 5.5 Å of the defect. On that structure, r²SCAN, the screened hybrid HSE06 and the GGA PBEsol give each one's binding energy as the difference of two total energies (ΔSCF), without and with a whole core hole. Its electron leaves the cell, the valence electrons relax, and the atoms and the other core electrons are held. The hole has no spin, and there is no spin–orbit coupling. Such an energy holds a constant of the PAW file, so only its shift is given, from a reference in the same supercell. Our own code aligns each cell with the perfect one by its far atoms' core levels, and takes out the potential of a charged defect's images, as Kumagai and Oba's point charges (Phys. Rev. B 89, 195205) in the crystal's calculated static permittivity. Bader charges are from critic2, with the smooth valence density summed in the whole density's basins, so they can differ from all-electron ones. The warm-ups start from neutral atoms' density, which in a charged cell draws a harmless warning from VASP's mixer (BRMIX).", "definitions": "A positive shift is to a higher binding energy. It's that between two peaks of one sample, with one Fermi level, in the limit of few defects. A defect that moves the Fermi level also moves all the peaks together, which isn't counted. A charged defect's own potential is counted, with no screening by free carriers or by a nearby defect of the other sign. The initial-state part is from the Kohn–Sham core level in the ground state, and the screening part is the rest, which is negative where the electrons screen the hole better than at the reference. The final state is the one that an SCF with a closed shell reached, and there are no satellites, widths or intensities. Few atoms lie beside a dilute defect, so a shift doesn't show that its peak could be seen. A small v is a vacancy.", "lab_check": "This method missed its lab check, whose mark was a mean miss of 25%. On 36 shifts of a host's atom with one or two known bonds changed, r²SCAN's mean miss was 0.63 eV, or 56% of the measured shifts' mean size (59% in HSE06 and 52% in PBEsol). Of the 34 that were measured at 0.3 eV or more, it gave 33 the right sign and 1 almost no shift, but it gave the smaller shift of Si–H in silicon the wrong sign. All are lines of O, C, Si, Ge or As, so no metal's line was checked, and none was measured at a lone defect in a bulk crystal. They are of the same bond at a surface, at an interface or in a film, where its strain, screening and charge differ. Our shift was too large in 13 of the 14 where our defect was charged (mostly O–H), and too small in 15 of the 22 where it was neutral. On 6 shifts between two forms of a guest, mostly in heavily doped or implanted samples, r²SCAN's mean miss was 2.55 eV (89%), with every sign right. Most of that miss is from two shifts in SiO₂ between forms of opposite charge, which it made about 2.5 times too large.", "known_error": "In our tests in r²SCAN, a cell about twice as large moved 35 shifts at 16 charged defects by a mean 0.02 eV (1.5% of their mean size) and at most 0.08, and 12 shifts at 6 neutral ones by a mean 0.04 eV (6%) and at most 0.15, at a deep defect in silicon. A cutoff of 600 eV with harder PAW files for the light elements moved 20 shifts by a mean 0.01 eV (0.7%). Like atoms' core levels in the perfect cells differ by up to 0.04 eV, and mostly by under 0.01, so a shift of under 0.1 eV means little. Searching 61 defects again, with three times the random moves, found a lower state at 7 of their 183 stable charges (4%).", "lines": [{"line": "Zr 3d", "atom": "Zr1", "which": "the defect's own Zr", "neighbours_in_r²SCAN": "7 O at 2.06 to 2.25 Å", "Bader_charge_in_r²SCAN_e": 2.67, "against": "the line of Zr_Hf(0) in the same crystal", "shift_eV": {"r²SCAN": 0.27, "HSE06": 0.27, "PBEsol": 0.25}, "agreement_between_methods": "The three methods agree on the sign. They span 0.02 eV, or 8% of their mean size.", "parts_in_r²SCAN_eV": {"initial_state": 0.27, "screening": 0.0}, "alignment_and_images_included_in_r²SCAN_eV": 0.18, "reference_sites_in_r²SCAN": [{"neighbours": "7 O at 2.05 to 2.26 Å", "Bader_charge_e": 2.66}]}, {"line": "Li 1s", "atom": "Li2", "which": "the defect's own Li", "neighbours_in_r²SCAN": "5 O at 1.81 to 2.17 Å and 3 Hf at 2.43 to 2.84 Å", "Bader_charge_in_r²SCAN_e": 0.83, "against": "the line of Li_Hf(-3) in the same crystal", "shift_eV": {"r²SCAN": 1.23, "HSE06": 1.19, "PBEsol": 1.07}, "agreement_between_methods": "The three methods agree on the sign. They span 0.16 eV, or 14% of their mean size.", "parts_in_r²SCAN_eV": {"initial_state": 1.95, "screening": -0.72}, "alignment_and_images_included_in_r²SCAN_eV": 0.91, "reference_sites_in_r²SCAN": [{"neighbours": "6 O at 1.94 to 2.52 Å", "Bader_charge_e": 0.89}]}, {"line": "O 1s", "atom": "O3", "which": "the O whose bonds the defect changes most, or one of several such, which is on or near a site of its own, 1.8 Å from the nearest part of the defect", "neighbours_in_r²SCAN": "1 Li at 1.81 Å, 2 Hf at 2.11 Å and 1 Zr at 2.18 Å", "Bader_charge_in_r²SCAN_e": -1.35, "against": "the line of O on the same kind of site in the perfect crystal", "shift_eV": {"r²SCAN": 0.42, "HSE06": 0.45, "PBEsol": 0.41}, "shift_from_the_mean_line_of_all_its_sites_eV": {"r²SCAN": 0.18, "HSE06": 0.19, "PBEsol": 0.17}, "agreement_between_methods": "The three methods agree on the sign. They span 0.04 eV, or 9% of their mean size.", "parts_in_r²SCAN_eV": {"initial_state": 0.38, "screening": 0.04}, "alignment_and_images_included_in_r²SCAN_eV": 0.2, "reference_sites_in_r²SCAN": [{"share": 0.5, "neighbours": "4 Hf at 2.14 to 2.25 Å", "Bader_charge_e": -1.35, "shift_from_the_mean_eV": 0.24}, {"is_this_atom's": true, "share": 0.5, "neighbours": "3 Hf at 2.04 to 2.14 Å", "Bader_charge_e": -1.29, "shift_from_the_mean_eV": -0.24}]}], "structure_in_r²SCAN": {"shape": "One Zr lies on a 7-fold site of Hf, with 7 O at 2.06 to 2.25 Å. One Li lies between the sites, with 5 O at 1.81 to 2.17 Å and 3 Hf at 2.43 to 2.84 Å. Those two atoms are 3.02 Å apart.", "largest_force_eV_per_Å": 0.03, "triplet_above_the_closed_shell_at_this_structure_and_k_point_eV": 4.66, "nearest_and_most_shifted_atoms": {"columns": "atom, x, y and z (Å from the defect's middle), Bader charge (e), and initial-state shift (eV; Hf 4f, Li 1s, O 1s and Zr 3d) from its own site in the perfect crystal, or for one of the defect's own atoms from its reference", "rows": ["Zr1 -0.839 -1.056 -0.683 +2.67 +0.27", "Li2 0.840 1.056 0.683 +0.83 +1.95", "O3 -0.106 -0.380 1.255 -1.35 +0.38", "O4 0.452 2.135 2.162 -1.34 +0.30", "O5 2.624 0.132 0.296 -1.39 +0.34", "O6 0.885 -2.138 -0.376 -1.30 +0.23", "O7 0.376 0.503 -1.339 -1.33 +0.28", "O8 -1.491 -2.526 -2.095 -1.35 +0.18", "O9 0.888 2.959 -0.363 -1.33 +0.28", "O10 -2.427 0.072 0.334 -1.35 +0.23", "O11 -1.961 -0.002 -2.304 -1.35 +0.24", "O12 -1.924 -2.608 0.525 -1.35 +0.15", "Hf13 2.186 1.597 -1.261 +2.60 +0.19", "Hf14 -1.396 1.107 2.006 +2.63 +0.26", "Hf15 1.635 -1.534 1.525 +2.63 +0.20", "O16 2.266 -0.016 2.898 -1.36 +0.19", "O17 1.330 2.227 -3.041 -1.29 +0.33", "O18 3.154 0.014 -2.339 -1.35 +0.34", "O19 -2.363 2.653 3.154 -1.35 +0.29", "O20 3.691 2.712 -2.157 -1.34 +0.33"]}, "references": {"Li_Hf(-3)": "One Li lies on a 7-fold site of Hf, with 6 O at 1.94 to 2.52 Å.", "Zr_Hf(0)": "One Zr lies on a 7-fold site of Hf, with 7 O at 2.05 to 2.26 Å."}, "primitive_cell_Å": ["5.1136 0.0000 -0.0068", "0.0000 5.1816 0.0000", "-0.8647 0.0000 5.2237"], "supercell_matrix": [[-1, 2, -1], [1, 2, 1], [2, -1, -1]], "nearest_image_Å": 12.4}, "run_times": ["r²SCAN relaxation in VASP, with core levels and a triplet's single point, 3 runs (144 to 145 atoms): 491 to 1,030 s each on 16 vCPUs (AMD EPYC, Intel Xeon).", "r²SCAN relaxation of the perfect cell in VASP, with core levels and Bader charges (144 atoms): 341 s on 16 vCPUs (AMD EPYC).", "r²SCAN single point in VASP, and its Bader charges in critic2, 4 runs (144 to 145 atoms): 203 to 317 s each on 16 vCPUs (AMD EPYC, Intel Xeon).", "r²SCAN single points without a core hole and with each, in VASP, from a semilocal warm-up, 4 runs (144 to 145 atoms): 433 to 967 s each on 16 vCPUs (AMD EPYC, Intel Xeon).", "HSE06 single point without a core hole, in VASP, from a semilocal warm-up, 4 runs (144 to 145 atoms): 1,096 to 2,156 s each on 16 vCPUs (AMD EPYC, Intel Xeon).", "HSE06 single point with a core hole, in VASP, from a semilocal warm-up, 7 runs (144 to 145 atoms): 1,099 to 1,829 s each on 16 vCPUs (AMD EPYC, Intel Xeon).", "PBEsol single points without a core hole and with each, in VASP, from a semilocal warm-up, 4 runs (144 to 145 atoms): 310 to 568 s each on 16 vCPUs (AMD EPYC, Intel Xeon).", "PBEsol single point without a core hole, in VASP, from a semilocal warm-up (144 atoms): 222 s on 16 vCPUs (AMD EPYC)."]}